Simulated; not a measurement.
{"formula": "Ti4CO", "space_group": "I4_1md", "property": "surface energy and work function", "of": {"face": "(1 1 0)", "termination": "2 Ti, with CO at 1.01 Å beneath it as cut"}, "method": {"name": "r²SCAN on a slab", "program": "dft", "known_error": "In our r²SCAN tests, work functions were 0.2 eV too low on average and up to 0.7 (37 faces of 16 crystals), and five elements' mean surface energies within 21% of measurement; compounds' are untested."}, "notes": ["The surface stress is rough: in our test on one face of a metal, it went from 0.8 to 1.9 N/m with the mesh and the thickness.", "The cut breaks 52.6 Ti–Ti (2.93 to 2.98 Å), 6.6 Ti–C (2.09 Å) and 6.6 Ti–O (2.08 Å) bonds per nm², for the two new faces together.", "The slab is bare and stoichiometric. A learned potential (PET-OMat) chose its cut and starting positions, from which r²SCAN relaxed it. A reconstruction may have been missed, and no other thickness was tried."], "values": {"surface_energy_J_per_m2": 2.88, "work_function_eV": 3.37, "tensile_surface_stress_averaged_over_directions_N_per_m": 4.3, "outer_atoms_move_out_from_slab_middle_A": {"Ti": -0.28}}, "structure": {"cell": {"a": 7.035, "c": 6.112}, "sites": [["Ti", "8b", 0, 0.203, 0], ["Ti", "8b", 0, 0.2043, 0.4949], ["C", "4a", 0, 0, 0.7427], ["O", "4a", 0, 0, 0.2525]], "relaxed_in": "r²SCAN", "starting_structure": "a calculated one from the Open Quantum Materials Database", "slab": {"atoms": 36, "thickness_A": 14.9, "surface_cell": {"a": 5.84, "b": 5.84, "gamma": 116.9}}}, "ground_state": {"method": "r²SCAN", "program": "dft", "energy_above_hull_meV_per_atom": 5, "magnetic_order": "none"}, "run_times": {"this_property": ["The learned potential PET-OMat, first guess at the structure, which DFT may not use (12 atoms): 9 s on 4 vCPUs (AMD EPYC).", "The learned potential PET-OMat, screening and relaxations of candidate slabs, 3 runs (at most 112 atoms): from 72 s (1 face) to 4.5 min (13 faces) on 16 vCPUs (AMD EPYC), summing to 6.9 min.", "r²SCAN relaxation in a fixed cell, 4 runs (36 atoms, cell with vacuum): from 53 s (36 k-points, 6 steps) to 71 s (49 k-points, 7 steps) on 16 vCPUs (AMD EPYC), summing to 4.1 min.", "r²SCAN single point, 7 runs: from 35 s (12 atoms, 1,400 k-points) to 95 s (36 atoms, 100 k-points, cell with vacuum) on 16 vCPUs (AMD EPYC), summing to 6.8 min.", "Together these used 4.7 vCPU-hours.", "These runs were for 4 cuts of its faces together."]}}